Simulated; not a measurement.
{"formula": "MnSeO3", "space_group": "P2_1/c", "property": "magnetic ground state among collinear orders", "method": {"name": "r²SCAN+U (U = 1.7 eV on Mn)", "program": "dft", "known_error": "On oxides and halides with a U in our tests, it told rightly whether a magnet has a net moment or is an antiferromagnet in 158 of 184, missed measured ordered moments by 0.3 μB on average, and gave an order to 10 of 11 that really have none. Its competing phases and elements may have used one too. Put on one zero, their energies agreed within 0.13 meV per atom in nine of ten, but about one magnetic run in fifty ended in another state."}, "notes": ["The moments are spins alone, and a site's is that within a sphere whose radius is about 0.4 of its atom's shortest bond.", "A label such as Mn1 counts that element's sites, in the structure's order.", "A real form can lie above another if it is made at high pressure or temperature. DFT can also misrank two forms, as r²SCAN puts rutile above anatase, and hcp Co above bcc.", "In our tests on oxides, the gap in r²SCAN with a U missed measured ones by 0.5 eV on average, and was about as often too wide as too narrow."], "caution": "Some of these results are doubtful; see the notes after them.", "values": {"magnetic_order": "antiferromagnetic", "kind_of_order_is_decided_in_this_method": true, "net_moment_μB_per_formula_unit": 0.0, "site_moments_μB": {"Mn1": [4.15, -4.15], "Mn2": [4.19, -4.19]}, "list_of_orders": [{"order": "the ground state's order (spins opposed in all of the Mn2–Mn2 pairs at 3.32 Å, all of the Mn1–Mn2 pairs at 3.50 Å, all at 3.87 Å and all at 4.18 Å)", "energy_meV_per_magnetic_atom": -9.2}, {"order": "spins opposed in none of the Mn2–Mn2 pairs at 3.32 Å, none of the Mn1–Mn2 pairs at 3.50 Å, all at 3.87 Å and all at 4.18 Å", "energy_meV_per_magnetic_atom": -9.0}, {"order": "spins opposed in none of the Mn2–Mn2 pairs at 3.32 Å, all of the Mn1–Mn2 pairs at 3.50 Å, all at 3.87 Å and all at 4.18 Å", "energy_meV_per_magnetic_atom": -8.9}, {"order": "parallel spins", "energy_meV_per_magnetic_atom": 0}]}, "structure": {"cell": {"a": 5.269, "b": 8.353, "c": 13.798, "beta": 98.89}, "sites": [["Mn", "4e", 0.0298, 0.2343, 0.2508], ["Mn", "4e", 0.4193, 0.0767, 0.6021], ["Se", "4e", 0.1331, 0.7177, 0.5034], ["Se", "4e", 0.4854, 0.5376, 0.3144], ["O", "4e", 0.0136, 0.2403, 0.8986], ["O", "4e", 0.1157, 0.2474, 0.091], ["O", "4e", 0.2291, 0.0446, 0.7406], ["O", "4e", 0.3087, 0.6082, 0.0016], ["O", "4e", 0.3302, 0.0633, 0.2756], ["O", "4e", 0.3567, 0.7244, 0.322]], "relaxed_in": "r²SCAN+U (U = 1.7 eV on Mn)", "starting_structure": "a measured one from the Crystallography Open Database"}, "ground_state": {"method": "r²SCAN+U", "program": "dft", "energy_above_hull_meV_per_atom": 6}, "notes_on_the_results": {"notes": ["By their coarse meshes of k-points, the list's energies can be several meV off.", "The crystal lies 6 meV per atom above another structure of this formula, a measured one (COD 7008301) in space group P2_1/c too but with its atoms arranged differently.", "Spins are opposed in all of the Mn2–Mn2 pairs at 3.32 Å and in all of the Mn1–Mn2 pairs at 3.50 Å. The spins form alternating (001) layers, 2.0 to 2.8 Å apart. The pairs that O bridges at over 140° are Mn–O–Mn at 4.18 Å (142°), all opposed.", "This is the lowest state found from 53 collinear starts. The list's distances and energies, per Mn, are from rougher runs with fewer k-points, on the structure relaxed from parallel spins. With the full k-points, and relaxed only where that promised a gain, this state lies 9.2 meV per Mn below parallel spins. Relaxing this order promised next to no gain, so its structure is the one to which the parallel start relaxed. The list leaves out further states, from −8.2 up."]}}